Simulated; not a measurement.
{"formula": "In3Ga", "space_group": "Pmmn", "property": "relaxed structure and formation energy", "method": {"name": "r²SCAN", "program": "dft", "known_error": "On alloys and other crystals with few anions or none in our tests, it missed measured formation enthalpies by 0.05 eV per atom and volumes by 1.5% on average. Its competing phases and elements may have used any of our builds. Put on one zero, their energies agreed within 0.13 meV per atom in nine of ten, but about one magnetic run in fifty ended in another state."}, "notes": ["The hull is built from a list of measured and predicted phases of these elements, in the same method. Most of those were relaxed by a learned potential and then loosely by DFT, which in a few left the potential's cell as it was.", "The states at the Fermi level are averaged over about 0.1 eV.", "A label such as In1 counts that element's sites, in the structure's order.", "The formation energy is relative to tetragonal In and α-Ga."], "caution": "Some of these results are doubtful; see the notes after them.", "values": {"formation_energy_eV_per_atom": 0.037, "energy_above_hull_meV_per_atom": 51, "cohesive_energy_eV_per_atom": 2.47, "band_gap_eV": 0.0, "states_at_fermi_level_per_eV_per_atom": 0.4, "unenhanced_sommerfeld_coefficient_mJ_per_K2_per_mol_of_atoms": 0.95, "density_g_per_cm3": 6.9, "volume_Å3_per_atom": 24.94, "magnetic_order": "none", "dimensions_of_bonding": 3, "is_polar": false, "nearest_neighbours_Å": {"In–Ga": 2.95}, "neighbours": {"In1": "2 Ga at 2.95 Å and 8 In (2 at 3.10, 4 at 3.21 and 2 at 3.58 Å)", "In2": "3 Ga (2 at 2.95 and 1 at 3.03 Å) and 9 In at 3.10 to 3.61 Å", "Ga": "8 In (6 at 2.95 and 2 at 3.03 Å)"}, "lowest_mixture_of_other_formulas": [{"formula": "In", "space_group": "Cmce", "share_of_atoms": 0.75, "formation_energy_eV_per_atom": -0.019, "lies_below_the_elements_reference": true, "structure_is_by_analogy": true}, {"formula": "Ga", "share_of_atoms": 0.25}], "energy_above_that_mixture_meV_per_atom": 51}, "structure": {"origin_choice": 2, "cell": {"a": 4.213, "b": 8.419, "c": 5.624}, "sites": [["In", "2a", 0.25, 0.25, 0.2042], ["In", "4e", 0.25, 0.0369, 0.7546], ["Ga", "2b", 0.25, 0.75, 0.4286]], "relaxed_in": "r²SCAN", "before_relaxation": {"source": "a calculated one from the Alexandria database", "space_group": "Pmmn", "origin_choice": 2, "cell": {"a": 4.367, "b": 8.719, "c": 5.35}, "sites": [["In", "2a", 0.25, 0.25, 0.2209], ["In", "4e", 0.25, 0.0177, 0.754], ["Ga", "2b", 0.25, 0.75, 0.3518]]}}, "notes_on_the_results": {"notes": ["DFT reaches this structure both by itself and after a learned potential has taken the relaxation's first steps. No distortion of lower symmetry was looked for, except any that an order of spins or orbitals brings, so the crystal may be unstable against one.", "The crystal's relaxation moved far from the starting structure.", "Another structure of this formula, one built by analogy with a form of TlIn₃, in space group P4/mmm, lies 23 meV per atom above the crystal.", "No lower state came from starting with parallel or opposed spins."]}, "run_times": {"relaxation_and_ground_state": ["The learned potential PET-MAD, first guess at the structure, which DFT may not use (8 atoms): 10 s on 4 vCPUs (AMD EPYC).", "r²SCAN single point, 16 runs (8 atoms): from 11 s (216 k-points, light settings) to 33 s (180 k-points, spin-polarised, light settings) on 4 vCPUs (Intel Xeon), summing to 5.3 min.", "r²SCAN single point, 8 runs (16 atoms, spin-polarised, light settings): from 5 s (84 k-points) to 15 s (90 k-points) on 16 vCPUs, summing to 92 s.", "r²SCAN relaxation, 4 runs (8 atoms): from 10 s (210 k-points, 6 steps) to 20 s (448 k-points, 7 steps) on 16 vCPUs, summing to 55 s.", "r²SCAN relaxation (8 atoms, 90 k-points, 6 steps): 21 s on 4 vCPUs (Intel Xeon).", "r²SCAN single point with band energies (8 atoms, 240 k-points, bands at 204 k-points): 8 s on 16 vCPUs (Intel Xeon).", "Together these used 65 vCPU-minutes."]}}